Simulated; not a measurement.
{"formula": "Tl2GeO3", "space_group": "Cmc2_1", "property": "phonon spectrum", "method": {"name": "harmonic phonons by finite displacements in r²SCAN+rVV10", "program": "The DFT code for the forces and phonopy 4.13 for the interpolation, with our own scripts for the force constants and sums", "known_error": "In our tests of r²SCAN on insulators without moments, the highest optical frequency at Γ, without any longitudinal shift, was typically 1.3% from the measured one (91 crystals) and the entropy at 298 K 1.2% (62), with nine in ten within about 6 and 4%, but one soft polar mode was 30% too low."}, "notes": ["The force constants are from frozen waves at 6 distinct wavevectors, on a superlattice that is at least 9 Å across.", "The LO–TO splitting is from Born charges and ε∞ found by perturbation theory with r²SCAN.", "The optical frequencies at Γ are without the shift of the longitudinal modes.", "The sums over the modes are given whether or not the crystal survives to each temperature, and leave out anharmonicity and thermal expansion.", "An instability between the calculated wavevectors could be missed, as could a weak one to a uniform strain.", "The Debye temperature is that of a Debye spectrum with the same mean frequency, and can lie far from the usual one, which rests on the sound waves.", "The dispersion's lines are in the reciprocal axes of the conventional cell, and run from Γ up to the wave that doubles the primitive cell. A point with * is interpolated, which is least sure for the lowest branches, and can make a real mode imaginary. At ζ = 0 the longitudinal modes have their shift for that direction. On a superlattice under 10 Å across, a low mode with * can be off by half or more, as one was in our test of HfVGe.", "Wavevectors q are in the reciprocal axes of the conventional cell.", "The vibrations are calculated without spin–orbit coupling, which can shift them with such heavy atoms.", "The remaining notes are on the crystal's structure and ground state.", "The gap in r²SCAN+rVV10 is typically 20 to 30% too narrow, by our tests.", "With spin–orbit coupling a gap in r²SCAN+rVV10 is usually too narrow, so it needn't be nearer the real one than the gap without."], "caution": "Some of these results are doubtful; see the notes after them.", "values": {"has_imaginary_modes": false, "highest_frequency_cm-1": 856, "optical_frequencies_at_gamma_cm-1": [43, 45, 55, 60, 60, 64, 70, 71, 76, 92, 93, 110, 120, 141, 167, 194, 212, 236, 241, 253, 254, 315, 319, 337, 362, 437, 504, 690, 704, 776, 782, 789, 791], "highest_longitudinal_frequency_at_gamma_cm-1": 856, "frequencies_at_zone_boundary_cm-1": {"q = (1, 0, 0)": [18, 27, 33, 36, 37, 52, 62, 64, 66, 66, 70, 77, 90, 96, 104, 131, 168, 170, 192, 207, 231, 243, 253, 256, 318, 320, 335, 400, 437, 506, 690, 704, 776, 782, 789, 855], "q = (1/2, 1/2, 1/2)": [29, 29, 33, 33, 54, 54, 61, 61, 66, 66, 81, 81, 103, 103, 123, 123, 172, 172, 204, 204, 248, 248, 264, 264, 335, 335, 352, 352, 500, 500, 698, 698, 774, 774, 790, 790], "q = (1/2, 1/2, 0)": [29, 35, 44, 44, 48, 56, 58, 58, 59, 63, 64, 69, 100, 115, 116, 119, 137, 174, 177, 192, 257, 262, 264, 290, 311, 320, 328, 370, 440, 521, 690, 716, 776, 782, 787, 794], "q = (1, 0, 1/2)": [36, 36, 46, 46, 56, 56, 58, 58, 65, 65, 71, 71, 103, 103, 131, 131, 152, 152, 177, 177, 275, 275, 279, 279, 325, 325, 350, 350, 492, 492, 697, 697, 777, 777, 789, 789], "q = (0, 0, 1/2)": [40, 40, 43, 43, 52, 52, 62, 62, 64, 64, 71, 71, 103, 103, 134, 134, 146, 146, 176, 176, 276, 276, 276, 276, 328, 328, 346, 346, 494, 494, 698, 698, 775, 775, 789, 789]}, "dispersion_cm-1": {"(ζ, 0, 0)": {"ζ = 0": [0, 0, 0, 43, 45, 55, 60, 60, 64, 70, 71, 76, 92, 93, 110, 133, 167, 169, 194, 212, 236, 241, 253, 254, 315, 319, 337, 402, 437, 504, 690, 704, 776, 782, 789, 856], "ζ = 1/2*": [12, 17, 22, 40, 41, 53, 61, 62, 64, 69, 70, 77, 91, 95, 107, 132, 168, 169, 192, 210, 233, 242, 252, 256, 317, 320, 336, 401, 437, 505, 690, 704, 776, 782, 789, 855], "ζ = 1": [18, 27, 33, 36, 37, 52, 62, 64, 66, 66, 70, 77, 90, 96, 104, 131, 168, 170, 192, 207, 231, 243, 253, 256, 318, 320, 335, 400, 437, 506, 690, 704, 776, 782, 789, 855]}, "(0, ζ, 0)": {"ζ = 0": [0, 0, 0, 43, 45, 55, 60, 60, 64, 70, 71, 76, 92, 110, 120, 122, 141, 167, 194, 214, 236, 241, 253, 298, 315, 319, 342, 362, 437, 520, 690, 746, 776, 782, 789, 791], "ζ = 1/2*": [29, 35, 44, 45, 50, 55, 57, 59, 60, 63, 64, 70, 100, 116, 116, 118, 137, 177, 178, 189, 256, 262, 264, 290, 314, 316, 328, 371, 441, 521, 690, 716, 775, 782, 787, 795], "ζ = 1": [18, 27, 33, 36, 37, 52, 62, 64, 66, 66, 70, 77, 90, 96, 104, 131, 168, 170, 192, 207, 231, 243, 253, 256, 318, 320, 335, 400, 437, 506, 690, 704, 776, 782, 789, 855]}, "(0, 0, ζ)": {"ζ = 0": [0, 0, 0, 43, 45, 55, 60, 60, 64, 70, 71, 89, 93, 110, 112, 120, 141, 169, 194, 212, 236, 253, 254, 298, 315, 337, 348, 362, 463, 504, 704, 712, 776, 788, 789, 791], "ζ = 1/4*": [26, 27, 41, 44, 45, 54, 59, 59, 68, 68, 71, 78, 102, 107, 110, 131, 138, 163, 176, 200, 257, 265, 267, 289, 327, 329, 341, 358, 474, 504, 700, 705, 774, 784, 789, 789], "ζ = 1/2": [40, 40, 43, 43, 52, 52, 62, 62, 64, 64, 71, 71, 103, 103, 134, 134, 146, 146, 176, 176, 276, 276, 276, 276, 328, 328, 346, 346, 494, 494, 698, 698, 775, 775, 789, 789]}}, "density_of_states": {"bin_width_cm-1": 50, "percent_of_modes": [13, 22, 11, 8, 4, 9, 8, 3, 1, 2, 3, 0, 0, 3, 2, 10, 1, 0]}, "mean_frequency_cm-1": 270, "mean_frequency_by_element_cm-1": {"Tl": 60, "Ge": 283, "O": 405}, "debye_temperature_of_the_mean_frequency_K": 518, "widest_gap_cm-1": 168, "branch_groups": [{"branches": 20, "range_cm-1": [0, 214], "kinetic_energy_percent": {"Tl": 60, "O": 25, "Ge": 16}}, {"branches": 4, "range_cm-1": [231, 298], "kinetic_energy_percent": {"O": 76, "Ge": 23}}, {"branches": 4, "range_cm-1": [311, 402], "kinetic_energy_percent": {"O": 82, "Ge": 18}}, {"branches": 2, "range_cm-1": [437, 522], "kinetic_energy_percent": {"O": 76, "Ge": 24}}, {"branches": 2, "range_cm-1": [690, 746], "kinetic_energy_percent": {"O": 89, "Ge": 11}}, {"branches": 4, "range_cm-1": [772, 856], "kinetic_energy_percent": {"O": 87, "Ge": 13}}], "zero_point_energy_meV_per_atom": 50.2, "vibrational_free_energy_meV_per_atom": {"50 K": 49, "100 K": 43, "200 K": 22, "298 K": -7, "600 K": -137, "1000 K": -366}, "vibrational_entropy_J_per_K_mol_atoms": {"50 K": 6.7, "100 K": 14.3, "200 K": 25.3, "298 K": 33.0, "600 K": 48.6, "1000 K": 60.9}, "isochoric_heat_capacity_J_per_K_mol_atoms": {"50 K": 8.6, "100 K": 13.3, "200 K": 18.1, "298 K": 20.6, "600 K": 23.5, "1000 K": 24.4}, "isochoric_specific_heat_at_298_K_J_per_g_K": 0.234, "mean_on_site_force_constant_N_per_m": {"Tl": 56, "Ge": 541, "O": 213}, "rms_displacement_along_one_axis_at_298_K_Å": {"Tl": 0.134, "Ge": 0.098, "O": 0.134}, "rms_displacement_along_one_axis_at_0_K_Å": {"Tl": 0.041, "Ge": 0.039, "O": 0.066}, "rms_displacement_by_axis_at_298_K_Å": {"Tl": {"a": 0.121, "b": 0.143, "c": 0.138}, "Ge": {"a": 0.109, "b": 0.099, "c": 0.086}, "O": {"a": 0.141, "b": 0.141, "c": 0.119}}}, "structure": {"cell": {"a": 15.746, "b": 5.45, "c": 4.971}, "sites": [["Tl", "8b", 0.1617, 0.2326, 0], ["Ge", "4a", 0, 0.3117, 0.4709], ["O", "4a", 0, 0.3814, 0.1136], ["O", "8b", 0.0971, 0.1826, 0.542]], "relaxed_in": "r²SCAN+rVV10", "starting_structure": "a calculated one from the Alexandria database"}, "ground_state": {"method": "r²SCAN+rVV10", "program": "dft", "energy_above_hull_meV_per_atom": 5, "magnetic_order": "none"}, "notes_on_the_results": {"notes": ["The zone's boundary is listed only where a wave doubles the cell. The softest mode there has 74% of its kinetic energy on Tl, 16% on Ge and 10% on O, and moves the atoms mostly along b.", "The displacements are rough, since they rest on long waves that slide layers, chains or molecules past one another."]}, "run_times": {"this_property": ["r²SCAN+rVV10 single point (12 atoms, 96 k-points): 9 s on 4 vCPUs (AMD EPYC).", "r²SCAN+rVV10 single point, 88 runs: from 4 s to 38 s (both of those: 12 atoms, 96 k-points) on 16 vCPUs, summing to 19 min.", "r²SCAN DFPT permittivity and Born charges with their ground state (12 atoms, 48 k-points, further k-points of its own for the field's response): 10 s on 16 vCPUs (AMD EPYC).", "phonopy, phonon spectrum and thermal properties from given force constants (12 atoms): 4 s on 4 vCPUs (AMD EPYC).", "phonopy, phonon density of states from given force constants (12 atoms): 3 s on 4 vCPUs (AMD EPYC).", "phonopy, phonon dispersion from given force constants (12 atoms): 2 s on 4 vCPUs (AMD EPYC).", "Together these used 5.2 vCPU-hours."]}}